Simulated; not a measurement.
{"material": "amorphous Ge₂₂In₁₇Te₆₁", "nominal_atomic_percent": {"Ge": 22.0, "In": 17.0, "Te": 61.0}, "how_its_cells_were_made": "A learned potential (a NEP) cooled 6 melts of about 101 atoms (starting temperature 1200 K) at 0.7 K/ps, under 0.3 GPa, and another, PET-MAD, annealed them. VASP, in r²SCAN+rVV10 without spin, then relaxed each glass's atoms and volume at 0 K. The melts were cooled under a load, which was chosen to bring six trial glasses near their measured densities. So fast a quench leaves more disorder than a real glass has, and the composition may really crystallise or unmix.", "remarks": ["Some of these results are doubtful; see the notes after them."], "cells": 5, "density": {"method": "The volume that VASP's r²SCAN+rVV10 gave after the learned potential's quench.", "known_error": "It was about 4% under the measured density in 32 chalcogenide glasses and films.", "g_per_cm3": 5.61}, "thermal_conductivity": {"method": "Calculated by the harmonic theory of Allen and Feldman, in r²SCAN+rVV10 without spin, by our plane-wave PAW DFT code. That relaxed each cell's atoms again at its volume, to 0.003 eV/Å, and found its force constants by perturbation theory, at 300 eV and Γ. They were interpolated to 4×4×4 wavevectors, with the long-ranged forces of the Born charges. Those forces are left out in cells 1 and 4, where the filled and empty levels at that k-point, which may be a defect's, lie within 0.5 eV, and the levels there are smeared by 0.05 eV. A mode's diffusivity sums its couplings to the others by the heat flux, and we gave that sum's delta function a Gaussian's standard deviation of 0.28 to 0.31 meV, which is four spacings of the lower half of the modes. The modes have Bose–Einstein statistics, and the structure is frozen at every temperature. Anharmonicity, the long free paths of sound waves, any electrons' heat and a film's interfaces are left out.", "known_error": "It usually reads low, and it failed its check on changes. For about 35 chalcogenide glasses and films at room temperature, it gave a median of about 0.75 of the measured value, and 0.6 to 1.15 for eight in ten. Most bulk selenides read about 0.7, as did Ge₂Sb₂Te₅, the best-measured film, while one laboratory's films and two Te-rich glasses mostly read high. It followed the changes among bulk Ge–Ga–Se glasses, but among like tellurides it did worse than assuming none. Other temperatures are unchecked, and many such glasses soften or crystallise below 600 K.", "numerical_tests": "In tests on about ten chalcogenide cells, another k-point moved the value at 300 K by up to 4%, and the recommended 500 eV by about 1% at most. Leaving out the Born charges' forces lowered it by 2 to 6%. VASP's force constants, with our own sum, gave 7% more in one cell. Twice the atoms moved GeSe₂'s by −1 ± 3%.", "at_300_k_w_per_m_k": 0.143, "its_standard_error_over_the_cells": 0.002, "by_cell_at_300_k_w_per_m_k": {"1": 0.15, "2": 0.14, "3": 0.14, "4": 0.141, "5": 0.142}, "thermal_diffusivity_at_300_k_mm2_per_s": 0.119, "by_temperature_w_per_m_k": {"100 K": 0.134, "150 K": 0.139, "200 K": 0.141, "250 K": 0.142, "300 K": 0.143, "400 K": 0.143, "500 K": 0.143, "600 K": 0.144}}, "minimum_thermal_conductivity": {"method": "Cahill and Pohl's formula, for comparison, with the speeds of sound from Voigt's averages of VASP's r²SCAN+rVV10 elastic constants. For those a learned potential proposed how the ions follow a strain.", "known_error": "It reads high. For about 35 chalcogenides, the value at 300 K was a median 1.3 times the measured one, and 1.1 to 2.1 for eight in ten. Such cells' Young's moduli average about 14% under the measured ones, so the speeds are probably a little low.", "longitudinal_and_transverse_speeds_km_per_s": [2.44, 1.32], "at_300_k_w_per_m_k": 0.27, "at_high_temperature_w_per_m_k": 0.27}, "thermodynamics": {"method": "Our harmonic sums over the same r²SCAN+rVV10 modes of our DFT code, at constant volume.", "known_error": "They weren't checked against measurements. They leave out anharmonicity, expansion, the glass transition and the configurational entropy.", "heat_capacity_j_per_g_k": {"100 K": 0.178, "150 K": 0.199, "200 K": 0.207, "250 K": 0.212, "300 K": 0.214, "400 K": 0.217, "500 K": 0.218, "600 K": 0.219}, "vibrational_entropy_at_300_k_j_per_k_and_mole_of_atoms": 47.7, "zero_point_energy_mev_per_atom": 19.3}, "vibrations": {"method": "Our sums over the same harmonic r²SCAN+rVV10 modes and Allen–Feldman diffusivities of our DFT code, with the cells pooled. A participation ratio is 1 where all atoms share a mode's energy equally.", "known_error": "They weren't checked against measurements. In four cells of various glasses, VASP's wavenumbers agreed within about 5 cm⁻¹ (root mean square). So small a cell describes the lowest band poorly, and overstates a localised mode's participation ratio.", "columns": ["per cent of the modes", "their mean diffusivity in mm²/s", "per cent of the conductivity at 300 K", "their mean participation ratio at Γ", "per cent of the infrared intensity at Γ, by the Born charges of cells 2, 3 and 5"], "by_wavenumber_per_cm": {"0 to 20": [2.6, 0.523, 11.9, 0.41, 0.9], "20 to 40": [12.1, 0.271, 28.4, 0.48, 4.4], "40 to 60": [16.1, 0.192, 26.5, 0.49, 6.6], "60 to 80": [13.8, 0.135, 16.1, 0.45, 7.1], "80 to 100": [8.1, 0.071, 4.9, 0.27, 7.8], "100 to 120": [8.6, 0.05, 3.6, 0.24, 10.4], "120 to 140": [8.2, 0.041, 2.8, 0.22, 14.3], "140 to 160": [9.0, 0.036, 2.7, 0.2, 17.8], "160 to 180": [9.1, 0.029, 2.2, 0.16, 15.7], "180 to 200": [5.2, 0.014, 0.6, 0.09, 7.0], "200 to 220": [3.8, 0.009, 0.3, 0.05, 4.8], "220 to 240": [2.5, 0.004, 0.1, 0.03, 2.8], "240 to 260": [0.7, 0.001, 0.0, 0.02, 0.3], "260 to 280": [0.2, 0.002, 0.0, 0.02, 0.1]}}, "dielectric_response": {"method": "Perturbation theory in r²SCAN+rVV10 by our DFT code, on one shifted k-point, with the ions' part from the harmonic modes at Γ. One soft mode can dominate that part in a cell, so these are medians over cells 2, 3 and 5.", "known_error": "These weren't checked against measurements, and defect levels in a quenched cell's gap can inflate them. In 99 chalcogenide cells the electronic constant was a median 6% above that of a method in VASP, and the static one 9%. In cells 2, 3 and 5, the program warned that the k-points may be too few for this response.", "electronic_dielectric_constant": 16.1, "static_dielectric_constant": 34.2, "mean_born_charges_e": {"Ge": 2.17, "In": 2.96, "Te": -1.61}}, "notes_on_the_results": {"remarks": ["1 of the 6 melts ended with crystallites or stacked layers, and is left out."]}, "run_times": ["r²SCAN+rVV10 relaxation, perturbation theory and Allen–Feldman sums in our DFT code, 2 runs (102 to 105 atoms): 2,692 to 2,888 s each on 16 vCPUs (AMD EPYC).", "r²SCAN+rVV10 relaxation, perturbation theory with a field and Allen–Feldman sums in our DFT code, 3 runs (98 to 102 atoms): 1,157 to 3,598 s each on 16 vCPUs (AMD EPYC)."]}